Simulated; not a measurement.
{"conductor": "Ta2Si (CuAl2 type)", "space_group": "I4/mcm (140)", "shape": "a free-standing wire along [110]", "atoms_in_the_bare_cut's_repeat": "Ta20Si10", "nominal_diameter_nm_at_r²SCAN's_lattice": 0.84, "series": ["The wires of Ta2Si (CuAl2 type) along [110]", "Conductors' bare wires of about 0.8 nm in diameter"], "about": "The ballistic conductance counts the channels that are open along the current, with the atoms at rest. It's the most that this perfect periodic structure could pass, with ideal contacts, and isn't a resistivity: a real line conducts far less once it's longer than a mean free path, and roughness can scatter its surface's states most.", "method": "Plane-wave PAW DFT in VASP, in r²SCAN, PBEsol, RPBE and PBEsol+SOC, at 450 eV, with the datasets Si and Ta_pv, about 11 Å of vacuum and no dipole correction. The structure is r²SCAN's, and in PBEsol and RPBE it's scaled evenly to that method's own bulk volume, without being relaxed again. PBEsol+SOC adds spin–orbit coupling to PBEsol's converged potential from a run with no spin, without further self-consistency. The self-consistent run, which gives the work function, has a Gaussian smearing of 0.06 eV, and k-points that span 60 Å or more. In its fixed potential we took the bands and their slopes at 24 k-points in r²SCAN, on a mesh that is 3 times as fine near the Fermi level. Our own script then continued each level linearly across its cell of that mesh, found the chemical potential at 300 K, and averaged the number of open channels over the electrons' energies. The bulk's values are calculated likewise, along the same direction. The nominal diameter and cross-section are those of a cylinder that holds the conductor's atoms at the bulk's mean volume for an atom. The excess energy is at 0 K, over as much of the bulk crystal as its atoms make. 1 fΩ m² is 10⁻¹⁵ Ω m², and one quantum is 77.5 µS.", "structure_found_by": "Of the round cuts of about this diameter through the crystal, we took the one that breaks the fewest bonds for its girth and keeps near the formula, by a count of bonds and not by DFT. It keeps r²SCAN's bulk lattice along its axis, in the shortest repeat. PBEsol relaxed all its atoms, both as cut and from a shaken start with no symmetry. The shaken one ended no lower, to within 9 meV, so r²SCAN then relaxed the other. Longer repeats and other packings weren't searched, so it needn't be the lowest form, and a real wire might reconstruct or break up. r²SCAN's relaxation has 0.1 eV of smearing, and k-points that span 80 Å or more. With those it also tried a start with parallel moments and one with mixed signs. The cell is 0.110 eV lower with moments, so it was relaxed again with them, and the other methods start from those. Each method's final run also started from larger moments, whose state is taken, with no further relaxation, if it's over 3 meV lower. r²SCAN was also searched again with its final run's settings, from parallel and mixed moments, and the lowest settled state is taken if it's over 3 meV lower, in that method alone and with no further relaxation. Another magnetic order may be lower still.", "tests": "Our sums gave free electrons' exact conductance within 1% in one, two and three dimensions, but they can miscount at a node or a small gap, usually upwards, unless the mesh there is very fine. Several metals' bulk conductances are within about 1% of those that a second code, our DFT code, gave by another method, and CoSi's and CuAl2's within 3%. A finer mesh moved most tested bulks' by at most about 1%. In six wires, of Cu, Ru, Mo, NiAl, CoSi and NbAs, a cutoff of 600 eV, 5 Å more vacuum or denser k-points in the self-consistent run moved r²SCAN's conductance by at most 1.3%, its excess energy by 0.2% and its work function by 0.09 eV (2%). Two other settings matter more. ", "lab_check": "The conductance hasn't been checked against measurements. The work functions missed our check, on 24 clean faces of ten elements, in films of 1.5 nm or more, against Derry, Kern and Worth's recommended values (as arXiv:1902.07811 quotes them). On average r²SCAN's were 0.28 eV (5.9%) off, PBEsol's 0.20 eV (4.2%) and RPBE's 0.41 eV (8.7%), mostly too low, where our mark was 5%. Their changes between faces were 38 to 43% off, against a mark of 35%, though about 89% had the right sign.", "doubts": ["Some of these results are doubtful; see the notes after them."], "results": {"r²SCAN": {"ballistic_conductance_along": {"[110]": {"in_quanta_of_2e2_over_h": 1.11, "per_area_of_the_cross_section_per_fOhm_m2": 0.155, "the_bulk's_per_fOhm_m2": 0.409, "over_the_bulk's": 0.38, "quanta_with_the_chemical_potential_shifted_by_eV": {"-0.2": 1.8, "-0.1": 1.95, "+0.1": 1.88, "+0.2": 1.92}, "percent_in_the_up_spin": 21, "conductivity_over_the_bulk's_if_all_states_had_one_lifetime": 0.181}}, "density_of_states_at_the_chemical_potential_per_eV_and_atom_of_the_conductor": 0.367, "the_bulk's_density_of_states": 0.48, "work_function_eV": 3.98, "excess_energy_eV_per_atom": 1.376, "excess_energy_per_nominal_surface_J_m2": 2.88, "moments_in_the_atoms'_spheres_muB": {"least": -0.03, "most": 0.19, "sum": 0.87}, "another_state_of_the_spins": {"from": "larger starting moments", "the_cell's_energy_over_the_state_above_eV": 0.004, "moments_muB": {"least": -0.08, "most": 0.29, "sum": 1.12}}}, "PBEsol": {"lengths_scaled_by": 0.9956, "ballistic_conductance_along": {"[110]": {"in_quanta_of_2e2_over_h": 2.18, "per_area_of_the_cross_section_per_fOhm_m2": 0.309, "the_bulk's_per_fOhm_m2": 0.389, "over_the_bulk's": 0.793, "quanta_with_the_chemical_potential_shifted_by_eV": {"-0.2": 1.87, "-0.1": 2.0, "+0.1": 2.52, "+0.2": 1.9}, "percent_in_the_up_spin": 58, "conductivity_over_the_bulk's_if_all_states_had_one_lifetime": 0.398}}, "density_of_states_at_the_chemical_potential_per_eV_and_atom_of_the_conductor": 0.702, "the_bulk's_density_of_states": 0.499, "work_function_eV": 4.04, "excess_energy_eV_per_atom": 1.417, "excess_energy_per_nominal_surface_J_m2": 2.99, "moments_in_the_atoms'_spheres_muB": {"least": -0.01, "most": 0.07, "sum": 0.28}}, "RPBE": {"lengths_scaled_by": 1.009, "ballistic_conductance_along": {"[110]": {"in_quanta_of_2e2_over_h": 1.89, "per_area_of_the_cross_section_per_fOhm_m2": 0.261, "the_bulk's_per_fOhm_m2": 0.397, "over_the_bulk's": 0.656, "quanta_with_the_chemical_potential_shifted_by_eV": {"-0.2": 1.76, "-0.1": 1.57, "+0.1": 2.18, "+0.2": 2.0}, "percent_in_the_up_spin": 41, "conductivity_over_the_bulk's_if_all_states_had_one_lifetime": 0.356}}, "density_of_states_at_the_chemical_potential_per_eV_and_atom_of_the_conductor": 0.565, "the_bulk's_density_of_states": 0.529, "work_function_eV": 3.85, "excess_energy_eV_per_atom": 1.226, "excess_energy_per_nominal_surface_J_m2": 2.52, "moments_in_the_atoms'_spheres_muB": {"least": -0.03, "most": 0.16, "sum": 0.62}}, "PBEsol+SOC": {"lengths_scaled_by": 0.9956, "ballistic_conductance_along": {"[110]": {"in_quanta_of_2e2_over_h": 2.14, "per_area_of_the_cross_section_per_fOhm_m2": 0.303, "the_bulk's_per_fOhm_m2": 0.26, "over_the_bulk's": 1.17, "quanta_with_the_chemical_potential_shifted_by_eV": {"-0.2": 1.78, "-0.1": 1.86, "+0.1": 2.32, "+0.2": 1.49}, "conductivity_over_the_bulk's_if_all_states_had_one_lifetime": 0.562}}, "density_of_states_at_the_chemical_potential_per_eV_and_atom_of_the_conductor": 0.752, "the_bulk's_density_of_states": 0.335}}, "agreement_on_the_conductance_per_area": {"[110]": {"range_across_methods_as_percent_of_their_mean": 60, "it_is": "above the bulk's in some methods, and below it in others"}}, "inside_the_wire": {"about": "In r²SCAN. The shares of the conductance along [110] weigh each state by its projections on the atoms' spheres, which favour d orbitals.", "a_bond_joins_atoms_of_the_ideal_cut_within_A": 3.16, "percent_of_the_bulk's_bonds_lost": 30, "mean_change_in_a_bond's_length_percent": -1.3, "widest_distance_across_between_nuclei_A": 7.4, "percent_of_atoms_that_lost_a_bond": 83, "percent_of_the_conductance_on_those": 92}, "structure_in_r²SCAN": {"repeat_A": [[8.7257, 0.0, 0.0]], "currents'_directions": {"[110]": [1.0, 0.0, 0.0]}, "atoms_A": [["Ta", 2.181, 5.428, 7.782], ["Ta", 7.987, 5.175, 9.172], ["Si", 0.032, 3.99, 7.062], ["Si", 4.331, 3.99, 7.062], ["Ta", 5.102, 5.175, 9.172], ["Ta", 6.544, 2.697, 7.701], ["Ta", 6.544, 5.076, 6.219], ["Ta", 3.549, 2.825, 9.227], ["Si", -0.103, 6.624, 6.867], ["Si", 4.466, 6.624, 6.867], ["Ta", 0.814, 2.826, 9.227], ["Ta", 2.181, 5.047, 10.496], ["Ta", 2.181, 2.87, 6.197], ["Ta", 6.544, 3.014, 10.431], ["Ta", 6.544, 7.535, 8.07], ["Ta", 0.809, 5.114, 4.956], ["Ta", 3.554, 5.114, 4.956], ["Si", 4.289, 3.906, 11.499], ["Si", 0.074, 3.906, 11.499], ["Ta", 3.7, 7.5, 9.171], ["Si", 4.278, 1.554, 7.049], ["Si", 0.085, 1.554, 7.049], ["Ta", 0.663, 7.5, 9.171], ["Ta", 2.181, 7.24, 5.83], ["Ta", 5.229, 2.792, 5.017], ["Ta", 7.86, 2.792, 5.017], ["Si", 4.313, 6.404, 11.431], ["Si", 0.049, 6.404, 11.431], ["Ta", 6.544, 7.471, 10.59], ["Ta", 6.544, 5.102, 11.901]], "their_moments_muB": [0.01, -0.03, 0.0, 0.0, -0.03, -0.02, 0.01, 0.0, 0.0, 0.0, 0.0, 0.07, 0.08, 0.03, 0.0, -0.04, -0.04, 0.0, 0.0, 0.15, -0.01, -0.01, 0.15, 0.1, 0.16, 0.16, 0.0, 0.0, 0.02, 0.02]}, "notes_on_the_results": {"doubts": ["An atom moved by 0.6 Å from the ideal cut, so this has partly rebuilt itself, and may no longer have the named faces or the crystal's packing.", "It has moments in r²SCAN, unlike the bulk in these runs. r²SCAN tends to overestimate a metal's moments, so they may be too large or spurious.", "PBEsol's state has some spin, which PBEsol+SOC leaves out, so their difference needn't have the size, or even the sign, of spin–orbit coupling's own effect.", "In r²SCAN the conductance changes by over half within 0.1 eV of the chemical potential, so a small error in the levels would move it much.", "In r²SCAN two starts ended in different states of the spins. "]}, "run_times": ["r²SCAN relaxation of a bulk crystal, in VASP, 2 runs (6 atoms): 117 to 229 s each on 16 vCPUs (AMD EPYC, Intel Xeon).", "r²SCAN bands of a bulk crystal, in VASP (6 atoms): 368 s on 32 vCPUs (Intel Xeon).", "PBEsol relaxation of a bulk crystal, in VASP, 2 runs (6 atoms): 30 to 175 s each on 16 vCPUs (Intel Xeon).", "PBEsol bands of a bulk crystal, in VASP (6 atoms): 208 s on 32 vCPUs (Intel Xeon).", "RPBE relaxation of a bulk crystal, in VASP, 2 runs (6 atoms): 35 to 297 s each on 16 vCPUs (AMD EPYC, Intel Xeon).", "RPBE bands of a bulk crystal, in VASP (6 atoms): 155 s on 32 vCPUs (AMD EPYC).", "PBEsol bands with spin–orbit coupling of a bulk crystal, in VASP (6 atoms): 788 s on 32 vCPUs (Intel Xeon).", "PBEsol relaxation of a wire, in VASP, 2 runs (30 atoms): 1,018 to 1,241 s each on 32 vCPUs (AMD EPYC, Intel Xeon).", "r²SCAN relaxation of a wire, in VASP, 2 runs (30 atoms): 1,260 to 4,610 s each on 32 vCPUs (AMD EPYC).", "r²SCAN single point of a wire, in VASP, 5 runs (30 atoms): 1,390 to 5,819 s each on 32 vCPUs (AMD EPYC, Intel Xeon).", "r²SCAN relaxation of a wire, in VASP, which ended unfinished (30 atoms): 6,707 s on 32 vCPUs (AMD EPYC).", "r²SCAN bands of a wire, in VASP (30 atoms): 4,736 s on 32 vCPUs (AMD EPYC).", "r²SCAN single point of a bulk crystal, in VASP (6 atoms): 476 s on 16 vCPUs (AMD EPYC).", "PBEsol bands of a wire, in VASP (30 atoms): 2,974 s on 32 vCPUs (Intel Xeon).", "PBEsol single point of a wire, in VASP (30 atoms): 543 s on 32 vCPUs (AMD EPYC).", "PBEsol single point of a bulk crystal, in VASP (6 atoms): 163 s on 16 vCPUs (Intel Xeon).", "RPBE bands of a wire, in VASP (30 atoms): 4,871 s on 32 vCPUs (Intel Xeon).", "RPBE single point of a wire, in VASP (30 atoms): 473 s on 32 vCPUs (AMD EPYC).", "RPBE single point of a bulk crystal, in VASP (6 atoms): 190 s on 16 vCPUs (AMD EPYC).", "PBEsol bands with spin–orbit coupling of a wire, in VASP (30 atoms): 5,818 s on 32 vCPUs (AMD EPYC)."]}